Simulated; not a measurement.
{"formula": "Na6MnO4", "space_group": "P6_3mc", "property": "effective masses", "method": {"name": "r²SCAN+U without spin–orbit coupling or phonons, as the bare bands' conductivity masses, averaged over each edge's carriers at 300 K", "program": "The DFT code and BoltzTraP2 26.3.1"}, "notes": ["A carrier's mass is the harmonic mean over directions.", "The distance to the next band is the least at one k-point, among the states within 0.1 eV of the edge.", "A density-of-states mass is that of one band with both spins which would hold as many carriers.", "The moments are held in their order, which a real crystal may have lost at 300 K. Another order, even of nearly the same energy, can halve or double a heavy mass.", "These masses can depend strongly on the U, and with the same U two codes differed by a quarter in one of our tests. Real carriers in such a crystal may hop as small polarons, which are left out.", "The remaining notes are on the crystal's structure and ground state.", "In our tests on oxides of divalent Mn or Ni, the gap in r²SCAN with a U was mostly too narrow, by up to 1.8 eV.", "r²SCAN+U can choose the wrong magnetic order, or give one to a crystal that really has none."], "caution": "Some of these results are doubtful; see the notes after them.", "values": {"electron_mass_mₑ": 0.31, "electron_masses_by_direction_mₑ": {"in the ab plane": 0.3, "along c": 0.34}, "electron_density_of_states_mass_mₑ": 0.19, "effective_density_of_conduction_states_at_300_K_per_cm3": 2.1e+18, "conduction_bottom_at": "Γ", "distance_to_the_next_conduction_band_of_its_spin_eV": 2.94, "distance_to_the_conduction_bottom_of_the_other_spin_eV": 0.3, "hole_mass_mₑ": 22, "hole_masses_by_direction_mₑ": {"in the ab plane": 20, "along c": 28}, "hole_density_of_states_mass_mₑ": 26, "effective_density_of_valence_states_at_300_K_per_cm3": 3.4e+21, "valence_top_at": "M", "distance_to_the_next_valence_band_of_its_spin_eV": 0.0, "distance_to_the_valence_top_of_the_other_spin_eV": 1.52}, "structure": {"cell": {"a": 7.636, "c": 5.867}, "sites": [["Na", "6c", 0.1401, 0.8599, 0], ["Na", "6c", 0.4616, 0.5384, 0.3316], ["Mn", "2b", "1/3", "2/3", 0.7262], ["O", "2b", "1/3", "2/3", 0.0697], ["O", "6c", 0.1869, 0.8131, 0.6088]], "relaxed_in": "r²SCAN+U (U = 1.7 eV on Mn)", "starting_structure": "a calculated one from the Materials Project"}, "ground_state": {"method": "r²SCAN+U", "program": "dft", "energy_above_hull_meV_per_atom": 14, "magnetic_order": "ferromagnetic", "kind_of_order_is_decided_in_this_method": false}, "notes_on_the_results": {"notes": ["The valence band comes within 0.02 eV of its top at Γ too.", "The gap of these bands, 1.13 eV, is well under HSE06's, 1.91, but HSE06 can overstate the gaps of such compounds, so either may be the nearer.", "The remaining notes are on the crystal's structure and ground state.", "The magnetic order is undecided, since the lowest states are too close to rank with confidence.", "The gap depends on the order: in r²SCAN+U and on the same k-points, another state, with opposed spins and no net moment, has a gap that is 0.14 eV wider."], "on_the_method": {"known_error": "We have no test on magnets or on bands as narrow as its holes', whose masses depend strongly on the functional and the U, and whose real carriers often hop as small polarons."}}, "run_times": {"this_property": ["r²SCAN+U single point with band energies, 7 runs (22 atoms, 252 k-points, spin-polarised): from 20 s (bands at 1 k-point) to 96 s (bands at 320 k-points) on 16 vCPUs (AMD EPYC), summing to 5.8 min.", "BoltzTraP2, band interpolation and Boltzmann transport (22 atoms, 8 bands, 199 irreducible k-points): 12 s on 4 vCPUs (AMD EPYC).", "Together these used 94 vCPU-minutes."]}}